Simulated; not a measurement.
{"formula": "Fr2CoSiO4", "space_group": "Cmc2_1", "property": "band gap", "method": {"name": "HSE06, without phonons or spin–orbit coupling, but for the values that name the coupling", "program": "dft", "known_error": "In our tests on 44 magnetic insulators of 3d metals, HSE06 missed the measured gap, mostly an edge of absorption, by 0.7 eV on average, and was usually too wide."}, "notes": ["Whether the gap is direct is judged in the zone of the magnetic cell, which is twice as large as the crystal's primitive cell and folds its bands.", "Excitations within a partly filled d shell can absorb light far below this gap.", "That is with the moments along c, and is only an estimate, since a magnet's band edges may be other states in the two methods.", "The remaining notes are on the crystal's structure and ground state.", "Nearly all the compounds of Fr from which the hull is built are copies of like elements' compounds, so a missing competing phase is likelier than usual.", "r²SCAN+U can choose the wrong magnetic order, or give one to a crystal that really has none."], "values": {"band_gap_eV": 3.85, "gap_type": "indirect, but nearly direct", "least_direct_gap_eV": 3.86, "band_gap_with_spin_orbit_eV": 3.86, "sizes_of_the_largest_moments_within_atomic_spheres_μB": {"Co": 2.49}}, "structure": {"cell": {"a": 5.902, "b": 12.839, "c": 8.259}, "sites": [["Fr", "4a", 0, 0.0779, 0], ["Fr", "4a", 0, 0.406, 0.144], ["Co", "4a", 0, 0.2093, 0.4204], ["Si", "4a", 0, 0.2982, 0.7068], ["O", "4a", 0, 0.173, 0.6597], ["O", "4a", 0, 0.3526, 0.5253], ["O", "8b", 0.2262, 0.3326, 0.8077]], "relaxed_in": "r²SCAN+U (U = 2.3 eV on Co)", "starting_structure": "a guess, made by putting other elements into another crystal's structure, with its cell estimated from like compounds, by learned potentials and a fit to DFT's volumes"}, "ground_state": {"method": "r²SCAN+U", "program": "dft", "energy_above_hull_meV_per_atom": 0, "band_gap_eV": 3.13, "band_gap_with_spin_orbit_eV": 3.14, "magnetic_order": "antiferromagnetic"}, "notes_on_the_results": {"notes": ["The gap with spin–orbit coupling is HSE06's, plus the 0.01 eV that the coupling adds to the gap in r²SCAN+U on this structure."]}, "run_times": {"this_property": ["HSE06 single point with band energies (32 atoms, 6 k-points, bands at 1 k-point, spin-polarised): 49 s on 32 vCPUs (Intel Xeon)."]}}